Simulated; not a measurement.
{"formula": "KNa2DyCl6", "space_group": "R3", "property": "effective masses", "method": {"name": "r²SCAN+rVV10 without spin–orbit coupling or phonons, as the bare bands' conductivity masses, averaged over each edge's carriers at 300 K", "program": "Our DFT code and BoltzTraP2 26.3.1"}, "notes": ["A carrier's mass is the harmonic mean over directions.", "The distance to the next band is the least at one k-point, among the states within 0.1 eV of the edge.", "Real 4f levels, which are left out, can lie within the gap, and then take the place of a band edge.", "Coordinates of k are in the reciprocal axes of the conventional cell.", "The remaining notes are on the crystal's structure and ground state.", "Dy is calculated as trivalent, with its 4f electrons held in the core, so their moment and levels are left out. Its PAW file is pslibrary's, regenerated with an added f projector that was set by agreement with VASP.", "The gap in r²SCAN+rVV10 is usually too narrow, but the 4f levels that are left out, above all Pr's and Tb's, can really lie inside a wide gap, and make the real one narrower still."], "caution": "Some of these results are doubtful; see the notes after them.", "structure": {"cell": {"a": 7.045, "c": 19.079}, "sites": [["K", "3a", 0, 0, 0], ["Na", "3a", 0, 0, 0.1997], ["Na", "3a", 0, 0, 0.713], ["Dy", "3a", 0, 0, 0.5174], ["Cl", "9b", 0.0172, 0.3378, 0.1138], ["Cl", "9b", 0.0723, 0.7139, 0.2735]], "relaxed_in": "r²SCAN+rVV10", "starting_structure": "a calculated one from the Alexandria database"}, "values": {"electron_mass_mₑ": 9.3, "electron_masses_by_direction_mₑ": {"in the ab plane": 8.2, "along c": 13}, "electron_density_of_states_mass_mₑ": 18, "effective_density_of_conduction_states_at_300_K_per_cm3": 1.9e+21, "conduction_bottom_at": "near k = (0.4, −0.38, 0.24)", "distance_to_the_next_conduction_band_eV": 0.01, "hole_mass_mₑ": 20, "hole_masses_by_direction_mₑ": {"in the ab plane": 18, "along c": 26}, "hole_density_of_states_mass_mₑ": 24, "effective_density_of_valence_states_at_300_K_per_cm3": 3e+21, "valence_top_at": "zone-boundary point k = (0, 0.5, 1)", "distance_to_the_next_valence_band_eV": 0.0}, "ground_state": {"method": "r²SCAN+rVV10", "program": "our DFT code", "energy_above_hull_meV_per_atom": 30, "magnetic_order_without_4f_moments": "none"}, "notes_on_the_results": {"notes": ["The valence band comes within 0.02 eV of its top at a point near k = (0.4, −0.38, 0.24) too."], "on_the_method": {"known_error": "We have no test on bands as narrow as its electrons' and holes', whose masses depend strongly on the functional, and whose real carriers often hop as small polarons."}}, "run_times": {"this_property": ["Our DFT code, r²SCAN+rVV10 single point with band energies, 2 runs (10 atoms, 50 k-points): 11 s (bands at 2 k-points) and 24 s (bands at 40 k-points) on 4 vCPUs (Intel Xeon).", "Our DFT code, r²SCAN+rVV10 single point with band energies, 4 runs (10 atoms, 50 k-points): from 11 s (bands at 55 k-points) to 31 s (bands at 282 k-points) on 16 vCPUs, summing to 84 s.", "BoltzTraP2, band interpolation and Boltzmann transport (10 atoms, 12 bands, 337 irreducible k-points): 8 s on 4 vCPUs (Intel Xeon).", "Together these used 25 vCPU-minutes."]}}